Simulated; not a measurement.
{"material": "Si₀.₉₀₆₂₅Sn₀.₀₉₃₇₅/Ge on Ge(001)", "family": "junctions of silicon, germanium and tin", "design": {"substrate": "Ge", "face": "001", "first": "Si0.90625Sn0.09375", "second": "Ge"}, "junction": "Si₀.₉₀₆₂₅Sn₀.₀₉₃₇₅/Ge on Ge(001)", "substrate": "Ge", "face": "001", "method": "VASP 6.6.1, with our DFT code for larger cells. Each layer is strained to the substrate's lattice and relaxed in r²SCAN+rVV10. Its band edges are HSE06's, plus the shift that spin–orbit coupling gives the valence edge in r²SCAN. A superlattice of the two, relaxed in r²SCAN, lines them up. An alloy's conduction edge is the centre of its lowest unfolded valley. An alloy's valence edge comes from the centre of its cell's three top levels, split again by the standard three-band formula, with its parents' calculated splitting under this strain and the cell's own strength of spin–orbit coupling. For the first layer, our DFT code then relaxed the small cell and several random ones of 256 atoms in r²SCAN+rVV10, under the same strain, and calculated their levels in HSE06. The random cells' mean edges take the place of the small cell's. They are lined up with that cell by the mean potential at their atoms. The two programs' energies are matched at the small cell's highest filled and lowest empty levels, and our DFT code's unfolded weights are scaled to match VASP's in the small cell. The superlattice, the spin–orbit shift and the structures that are shown are the small cell's. In each random cell, the top levels that the strain leaves within 0.1 eV of the highest are averaged and split again, and a valley's centre leaves out levels over 1 eV above its median.", "check_against_measurements": {"summary": "Against 19 measured junctions on (001), the barrier for holes missed by 0.10 eV on average, which passed narrowly. Most were measured by only one laboratory each, 17 have pure silicon as one side, and only three differ in tin, by up to 10%. The four barriers for electrons all join silicon to alloys with at most 35% germanium, so those in germanium-rich or tin alloys are unchecked, as are junctions of germanium with its tin alloys, the (110) face and the gaps.", "properties": {"barrier for holes": {"bar": "met", "least_change_taken_as_resolved": "0.2 eV"}, "barrier for electrons": {"bar": "missed, with only four measured junctions against the six needed, though those were 0.05 eV off on average", "least_change_taken_as_resolved": "0.2 eV"}}}, "limits": "The atoms are at rest and the interfaces abrupt. Each layer is taken as coherent and uniform, whether or not it could be grown so. This method's gaps are mostly too small, by up to about 0.3 eV in cubic III–V compounds, 0.5 in cubic II–VI ones and 0.9 in ZnO, so it can close a narrow gap that is really open. The random cells' standard errors are only from the scatter between them, and their edges aren't known to have converged with their size. A widely spread valley's centre is only a rough stand-in for a band edge, since real states lie below it. It depends a little on how the two programs' energies are matched, and on how far up its levels are counted. Alloys of very unlike anions can have partly localised states above their valence edge. The check against measurements was made without the larger cells, so it doesn't test that step.", "definition": "A barrier is the step in energy that a carrier meets in passing from the first layer into the second, as the mean of the superlattice's two interfaces. For electrons it is the second layer's conduction edge less the first's, and for holes the first layer's valence edge less the second's.", "barriers_eV": {"HSE06": {"electrons": 0.538, "holes": -0.404}, "HSE06 with spin–orbit coupling": {"electrons": 0.538, "holes": -0.484}}, "alignment_as_calculated": "of type II, with electrons in the first layer and holes in the second, whose edges lie 0.18 eV apart (within the method's error of touching)", "first_layer": {"material": "Si0.90625Sn0.09375", "cell": "one special quasirandom structure of 32 atoms, and 4 random cells of 256 for its edges", "unstrained_a_by_Vegards_law_A": 5.535, "mean_strain_in_plane_percent": 2.08, "strain_along_growth_axis_percent": -1.71, "mean_tensile_stress_in_plane_GPa": 3.4, "mean_bond_lengths_A": {"Si–Si": 2.389, "Si–Sn": 2.546, "Sn–Sn": 2.707}, "band_gap_eV": {"HSE06": 0.678, "HSE06 with spin–orbit coupling": 0.662}, "standard_errors_of_the_random_cells_mean_eV": {"valence_edge": 0.007, "conduction_edge": 0.001, "gap": 0.007}, "HSE06_valleys_above_conduction_edge_eV": {"Δ": [0.33, 0.33, 0.0], "X": [0.44, 0.44, 0.16], "L": [0.89, 0.89, 0.89, 0.89], "Γ": [2.02]}, "splitting_of_top_two_valence_bands_from_its_parents_under_this_strain_eV": 0.226, "small_cells_own_highest_level_above_the_valence_edge_eV": 0.004, "structure_before_relaxing": {"cell_A": [[7.99, 0.0, 0.0], [0.0, 7.99, 0.0], [0.0, 0.0, 10.858]], "symbols": ["Si", "Si", "Si", "Si", "Si", "Si", "Si", "Si", "Si", "Si", "Si", "Si", "Si", "Si", "Si", "Si", "Si", "Si", "Si", "Si", "Si", "Si", "Sn", "Si", "Si", "Si", "Si", "Si", "Si", "Sn", "Si", "Sn"], "positions_A": [[0.0, 0.0, 0.679], [1.998, 0.0, 2.036], [1.998, 1.998, 3.393], [0.0, 1.998, 4.75], [0.0, 0.0, 6.108], [1.998, 0.0, 7.465], [1.998, 1.998, 8.822], [0.0, 1.998, 10.179], [0.0, 3.995, 0.679], [1.998, 3.995, 2.036], [1.998, 5.993, 3.393], [0.0, 5.993, 4.75], [0.0, 3.995, 6.108], [1.998, 3.995, 7.465], [1.998, 5.993, 8.822], [0.0, 5.993, 10.179], [3.995, 0.0, 0.679], [5.993, 0.0, 2.036], [5.993, 1.998, 3.393], [3.995, 1.998, 4.75], [3.995, 0.0, 6.108], [5.993, 0.0, 7.465], [5.993, 1.998, 8.822], [3.995, 1.998, 10.179], [3.995, 3.995, 0.679], [5.993, 3.995, 2.036], [5.993, 5.993, 3.393], [3.995, 5.993, 4.75], [3.995, 3.995, 6.108], [5.993, 3.995, 7.465], [5.993, 5.993, 8.822], [3.995, 5.993, 10.179]]}, "structure_after_relaxing": {"cell_A": [[7.99, 0.0, 0.0], [0.0, 7.99, 0.0], [0.0, 0.0, 10.881]], "symbols": ["Si", "Si", "Si", "Si", "Si", "Si", "Si", "Si", "Si", "Si", "Si", "Si", "Si", "Si", "Si", "Si", "Si", "Si", "Si", "Si", "Si", "Si", "Sn", "Si", "Si", "Si", "Si", "Si", "Si", "Sn", "Si", "Sn"], "positions_A": [[0.044, -0.006, 0.734], [1.983, -0.002, 2.097], [1.979, 1.977, 3.401], [0.02, 1.978, 4.728], [0.022, -0.001, 6.062], [1.977, 0.01, 7.453], [1.989, 1.993, 8.848], [0.131, 1.988, 10.323], [0.022, 4.013, 0.709], [1.982, 3.997, 2.095], [1.997, 6.01, 3.376], [0.038, 6.003, 4.704], [0.132, 3.986, 5.971], [1.972, 3.979, 7.447], [1.885, 5.992, 8.74], [0.032, 6.02, 10.222], [3.959, 0.096, 0.83], [6.01, 0.021, 2.073], [6.011, 1.998, 3.428], [3.973, 1.978, 4.735], [3.976, -0.025, 6.092], [6.016, -0.083, 7.354], [5.986, 1.889, 8.948], [3.852, 1.984, 10.332], [3.974, 3.904, 0.803], [6.008, 3.973, 2.068], [5.991, 5.989, 3.398], [3.955, 6.002, 4.709], [3.857, 4.005, 6.003], [6.008, 4.082, 7.36], [6.122, 6.118, 8.836], [3.981, 6.013, 10.218]]}}, "second_layer": {"material": "Ge", "cell": "four atoms", "unstrained_a_by_Vegards_law_A": 5.65, "mean_strain_in_plane_percent": 0.0, "strain_along_growth_axis_percent": 0.0, "mean_tensile_stress_in_plane_GPa": -0.0, "mean_bond_lengths_A": {"Ge–Ge": 2.447}, "band_gap_eV": {"HSE06": 0.812, "HSE06 with spin–orbit coupling": 0.716}, "HSE06_valleys_above_conduction_edge_eV": {"L": [-0.0, -0.0, 0.0, 0.0], "Γ": [0.09], "Δ": [0.24, 0.24, 0.24], "X": [0.44, 0.44, 0.44]}, "r2SCAN_splitting_of_top_two_valence_bands_eV": 0.0, "structure_before_relaxing": {"cell_A": [[3.995, 0.0, 0.0], [0.0, 3.995, 0.0], [0.0, 0.0, 5.65]], "symbols": ["Ge", "Ge", "Ge", "Ge"], "positions_A": [[0.0, 0.0, 0.706], [1.998, 0.0, 2.119], [1.998, 1.998, 3.531], [0.0, 1.998, 4.944]]}, "structure_after_relaxing": {"cell_A": [[3.995, 0.0, 0.0], [0.0, 3.995, 0.0], [0.0, 0.0, 5.65]], "symbols": ["Ge", "Ge", "Ge", "Ge"], "positions_A": [[0.0, 0.0, 0.706], [1.998, 0.0, 2.119], [1.998, 1.998, 3.531], [0.0, 1.998, 4.944]]}}, "superlattice_before_relaxing": {"cell_A": [[7.99, 0.0, 0.0], [0.0, 7.99, 0.0], [0.0, 0.0, 33.271]], "symbols": ["Si", "Si", "Si", "Si", "Si", "Si", "Si", "Si", "Si", "Si", "Si", "Si", "Si", "Si", "Si", "Si", "Si", "Si", "Si", "Si", "Si", "Si", "Sn", "Si", "Si", "Si", "Si", "Si", "Si", "Sn", "Si", "Sn", "Si", "Si", "Si", "Si", "Si", "Si", "Si", "Si", "Si", "Si", "Si", "Si", "Si", "Si", "Si", "Si", "Ge", "Ge", "Ge", "Ge", "Ge", "Ge", "Ge", "Ge", "Ge", "Ge", "Ge", "Ge", "Ge", "Ge", "Ge", "Ge", "Ge", "Ge", "Ge", "Ge", "Ge", "Ge", "Ge", "Ge", "Ge", "Ge", "Ge", "Ge", "Ge", "Ge", "Ge", "Ge", "Ge", "Ge", "Ge", "Ge", "Ge", "Ge", "Ge", "Ge", "Ge", "Ge", "Ge", "Ge", "Ge", "Ge", "Ge", "Ge"], "positions_A": [[0.044, 7.984, 0.734], [1.983, 7.989, 2.097], [1.979, 1.977, 3.401], [0.02, 1.978, 4.728], [0.022, 7.989, 6.062], [1.977, 0.01, 7.453], [1.989, 1.993, 8.848], [0.131, 1.988, 10.323], [0.022, 4.013, 0.709], [1.982, 3.997, 2.095], [1.997, 6.01, 3.376], [0.038, 6.003, 4.704], [0.132, 3.986, 5.971], [1.972, 3.979, 7.447], [1.885, 5.992, 8.74], [0.032, 6.02, 10.222], [3.959, 0.096, 0.83], [6.01, 0.021, 2.073], [6.011, 1.998, 3.428], [3.973, 1.978, 4.735], [3.976, 7.965, 6.092], [6.016, 7.907, 7.354], [5.986, 1.889, 8.948], [3.852, 1.984, 10.332], [3.974, 3.904, 0.803], [6.008, 3.973, 2.068], [5.991, 5.989, 3.398], [3.955, 6.002, 4.709], [3.857, 4.005, 6.003], [6.008, 4.082, 7.36], [6.122, 6.118, 8.836], [3.981, 6.013, 10.218], [0.044, 7.984, 11.615], [1.983, 7.989, 12.978], [1.979, 1.977, 14.282], [0.02, 1.978, 15.609], [0.022, 4.013, 11.59], [1.982, 3.997, 12.976], [1.997, 6.01, 14.257], [0.038, 6.003, 15.585], [3.959, 0.096, 11.711], [6.01, 0.021, 12.954], [6.011, 1.998, 14.309], [3.973, 1.978, 15.616], [3.974, 3.904, 11.684], [6.008, 3.973, 12.949], [5.991, 5.989, 14.279], [3.955, 6.002, 15.59], [7.99, 7.99, 17.028], [1.998, 7.99, 18.44], [1.998, 1.998, 19.853], [7.99, 1.998, 21.265], [7.99, 7.99, 22.678], [1.998, 7.99, 24.09], [1.998, 1.998, 25.503], [7.99, 1.998, 26.915], [7.99, 7.99, 28.328], [1.998, 7.99, 29.74], [1.998, 1.998, 31.153], [7.99, 1.998, 32.565], [7.99, 3.995, 17.028], [1.998, 3.995, 18.44], [1.998, 5.993, 19.853], [7.99, 5.993, 21.265], [7.99, 3.995, 22.678], [1.998, 3.995, 24.09], [1.998, 5.993, 25.503], [7.99, 5.993, 26.915], [7.99, 3.995, 28.328], [1.998, 3.995, 29.74], [1.998, 5.993, 31.153], [7.99, 5.993, 32.565], [3.995, 7.99, 17.028], [5.993, 7.99, 18.44], [5.993, 1.998, 19.853], [3.995, 1.998, 21.265], [3.995, 7.99, 22.678], [5.993, 7.99, 24.09], [5.993, 1.998, 25.503], [3.995, 1.998, 26.915], [3.995, 7.99, 28.328], [5.993, 7.99, 29.74], [5.993, 1.998, 31.153], [3.995, 1.998, 32.565], [3.995, 3.995, 17.028], [5.993, 3.995, 18.44], [5.993, 5.993, 19.853], [3.995, 5.993, 21.265], [3.995, 3.995, 22.678], [5.993, 3.995, 24.09], [5.993, 5.993, 25.503], [3.995, 5.993, 26.915], [3.995, 3.995, 28.328], [5.993, 3.995, 29.74], [5.993, 5.993, 31.153], [3.995, 5.993, 32.565]]}, "superlattice_after_relaxing": {"cell_A": [[7.99, 0.0, 0.0], [0.0, 7.99, 0.0], [0.0, 0.0, 33.271]], "symbols": ["Si", "Si", "Si", "Si", "Si", "Si", "Si", "Si", "Si", "Si", "Si", "Si", "Si", "Si", "Si", "Si", "Si", "Si", "Si", "Si", "Si", "Si", "Sn", "Si", "Si", "Si", "Si", "Si", "Si", "Sn", "Si", "Sn", "Si", "Si", "Si", "Si", "Si", "Si", "Si", "Si", "Si", "Si", "Si", "Si", "Si", "Si", "Si", "Si", "Ge", "Ge", "Ge", "Ge", "Ge", "Ge", "Ge", "Ge", "Ge", "Ge", "Ge", "Ge", "Ge", "Ge", "Ge", "Ge", "Ge", "Ge", "Ge", "Ge", "Ge", "Ge", "Ge", "Ge", "Ge", "Ge", "Ge", "Ge", "Ge", "Ge", "Ge", "Ge", "Ge", "Ge", "Ge", "Ge", "Ge", "Ge", "Ge", "Ge", "Ge", "Ge", "Ge", "Ge", "Ge", "Ge", "Ge", "Ge"], "positions_A": [[-0.016, 7.989, 0.732], [2.004, 7.991, 2.0], [2.01, 1.962, 3.35], [0.028, 1.97, 4.673], [0.029, 7.994, 6.038], [1.974, 0.014, 7.443], [1.988, 1.992, 8.841], [0.139, 1.987, 10.322], [-0.006, 3.987, 0.752], [2.004, 3.985, 2.052], [2.0, 6.017, 3.321], [0.052, 6.005, 4.685], [0.14, 3.976, 5.939], [1.969, 3.974, 7.434], [1.883, 5.993, 8.724], [0.037, 6.025, 10.213], [4.012, -0.005, 0.721], [5.987, -0.007, 2.077], [5.982, 1.992, 3.407], [3.969, 1.971, 4.731], [3.971, 7.963, 6.086], [6.02, 7.909, 7.34], [5.985, 1.887, 8.947], [3.844, 1.982, 10.333], [4.002, 3.99, 0.741], [5.988, 3.992, 2.081], [5.99, 5.987, 3.419], [3.941, 6.004, 4.696], [3.85, 4.005, 5.991], [6.013, 4.079, 7.342], [6.125, 6.12, 8.825], [3.976, 6.019, 10.211], [0.057, 7.983, 11.621], [1.976, 7.988, 13.035], [1.968, 2.014, 14.316], [-0.007, 2.008, 15.64], [0.027, 4.019, 11.578], [1.976, 4.008, 12.981], [1.995, 5.986, 14.322], [-0.017, 5.991, 15.604], [3.942, 0.097, 11.726], [6.014, 0.027, 12.934], [6.024, 2.004, 14.285], [4.002, 2.008, 15.586], [3.968, 3.907, 11.68], [6.013, 3.977, 12.926], [5.993, 5.995, 14.244], [4.01, 5.992, 15.597], [7.982, 7.987, 16.98], [2.002, 7.989, 18.391], [1.999, 2.0, 19.814], [7.993, 1.999, 21.245], [7.992, 7.992, 22.67], [1.997, 7.991, 24.096], [1.997, 1.997, 25.52], [7.992, 1.995, 26.944], [7.993, 7.987, 28.369], [1.997, 7.986, 29.799], [1.997, 1.995, 31.222], [7.978, 1.997, 32.641], [7.978, 4.008, 16.991], [2.003, 4.003, 18.395], [2.003, 5.997, 19.822], [7.992, 5.996, 21.245], [7.992, 3.997, 22.669], [1.997, 3.995, 24.096], [1.997, 5.993, 25.518], [7.992, 5.992, 26.943], [7.994, 3.993, 28.364], [1.997, 3.991, 29.795], [1.996, 5.987, 31.222], [7.982, 5.984, 32.648], [4.003, 7.997, 16.958], [5.987, 7.994, 18.406], [5.99, 1.999, 19.83], [3.991, 1.998, 21.248], [3.993, 7.994, 22.675], [5.994, 7.991, 24.095], [5.994, 1.997, 25.521], [3.994, 1.995, 26.944], [3.993, 7.987, 28.37], [5.994, 7.985, 29.789], [5.994, 1.999, 31.201], [4.008, 1.998, 32.637], [4.007, 3.997, 16.969], [5.987, 4.0, 18.417], [5.986, 5.999, 19.832], [3.993, 5.996, 21.255], [3.993, 3.995, 22.674], [5.994, 3.994, 24.095], [5.993, 5.993, 25.519], [3.994, 5.992, 26.943], [3.992, 3.993, 28.366], [5.994, 3.993, 29.779], [5.996, 5.983, 31.206], [4.004, 5.983, 32.637]]}, "run_times": ["r²SCAN+rVV10 relaxation of the 32-atom cell in our DFT code (32 atoms): 14 s on 16 vCPUs (Intel Xeon).", "HSE06 levels of the 32-atom cell in our DFT code (32 atoms): 15 s on 16 vCPUs (Intel Xeon).", "r²SCAN+rVV10 relaxation of a random cell of 256 atoms in our DFT code, 4 runs (256 atoms): 90 to 206 s each on 32 vCPUs (Intel Xeon).", "HSE06 levels of a random cell of 256 atoms in our DFT code, 4 runs (256 atoms): 15 to 16 s each on one H200."]}